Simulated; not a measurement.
{"formula": "Cs2SrH4", "space_group": "I4/mmm", "property": "electric field gradients and quadrupole couplings", "method": {"name": "r²SCAN+rVV10", "program": "dft", "known_error": "In our tests on 74 crystals, 83 quadrupole couplings of various elements lay typically 10% from the measured ones, and within 25% four times in five, though small ones can be far off."}, "notes": ["The gradients are for atoms at rest. Vzz is the tensor's principal value of largest size. A coupling is the size of eQVzz/h, for the isotope's tabulated quadrupole moment Q (Stone, IAEA, INDC(NDS)-0833, 2021). A site's number counts its element's sites in the structure's order.", "Our tests had no ²H.", "The remaining notes are on the crystal's structure and ground state.", "The gap in r²SCAN+rVV10 is typically 20 to 30% too narrow, by our tests."], "structure": {"cell": {"a": 4.78, "c": 15.642}, "sites": [["Cs", "4e", 0, 0, 0.352], ["Sr", "2a", 0, 0, 0], ["H", "4c", 0, 0.5, 0], ["H", "4e", 0, 0, 0.1577]], "relaxed_in": "r²SCAN+rVV10", "starting_structure": "a calculated one, made by putting other elements into a structure from the Materials Project or the Crystallography Open Database and relaxing it with the learned potential PET-OMat"}, "values": {"sites": {"Cs": {"Vzz_1e21_V_per_m2": -2.84, "asymmetry": 0.0, "Vzz_axis": "along c (towards a neighbouring H)", "isotope": "133Cs", "quadrupole_coupling_size_MHz": 0.235, "highest_NQR_line_MHz": 0.05}, "Sr": {"Vzz_1e21_V_per_m2": 0.23, "asymmetry": 0.0, "isotope": "87Sr", "quadrupole_coupling_size_MHz": 1.72, "highest_NQR_line_MHz": 0.286}, "H1": {"Vzz_1e21_V_per_m2": 0.38, "asymmetry": 0.02, "isotope": "2H", "quadrupole_coupling_size_MHz": 0.026, "highest_NQR_line_MHz": 0.02}, "H2": {"Vzz_1e21_V_per_m2": 0.182, "asymmetry": 0.0, "isotope": "2H", "quadrupole_coupling_size_MHz": 0.013, "highest_NQR_line_MHz": 0.009}}}, "ground_state": {"method": "r²SCAN+rVV10", "program": "dft", "energy_above_hull_meV_per_atom": 23, "magnetic_order": "none"}, "run_times": {"this_property": ["r²SCAN+rVV10 single point with electric field gradients (7 atoms, 243 k-points): 12 s on 4 vCPUs (Intel Xeon)."]}}